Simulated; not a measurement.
{"formula": "Mg3CdTe4", "space_group": "P-43m", "property": "a dopant's or impurity's charge states, levels and formation energy", "of": {"defect": "Na on Cd's site"}, "series": ["Guests on Cd's site in Mg3CdTe4 (P-43m)", "Na on Cd's site in different crystals"], "results": {"r²SCAN+rVV10": {"method": {"name": "r²SCAN+rVV10 supercell at one k-point, searched from several starting structures in PBEsol, corrected for its size, and set against HSE06's band edges, with the energies of the states that are stable or nearly so from a larger supercell of 96 atoms", "program": "VASP 6.6.1 for the supercells and the alignment of the band edges, and our DFT code for the host's permittivities, gap in HSE06 and competing phases, with our own scripts for the search, the relaxations and the size correction", "known_error": "As it's run here, 23 levels of single acceptors were 0.20 eV from measured ones on average, or 48% of their mean depth, and mostly too deep. It gave no value for 1 more, which may be the harder ones. The tests of the method as it's run here weren't blind: the calculation, and our rules for which values count, were refined after results on those cases had been seen, though nothing was fitted to them. With earlier builds and no larger supercell, a blind test missed our pass mark on 15 acceptors, whose depths were 0.20 eV from measured ones on average (75% of the mean depth), and mostly too large. Localised holes have come out as much as 0.8 eV too deep, which for Zn in Ga₂O₃ was 108% of the measured depth. Formation energies were checked only for 8 interstitial 3d metals in Si, and were 0.43 eV (16%) from measured ones on average, and mostly too low.", "formation_energies": "They are VASP's, all raised by 0.04 eV, which is our DFT code's difference from it on single points at a charge of −1, each with its own elements. That is because VASP's PAW files here are lighter."}, "values": {"host_band_gap_in_HSE06_eV": 2.75, "stable_charges": [0, -1], "further_charges_may_be_stable": true, "transition_levels": [{"charges": "0/-1", "rests_on": "the carrier's orbital in the distorted cell without it, which avoids self-interaction", "above_valence_band_eV": 0.67, "below_conduction_band_eV": 2.08, "kind": "hole localised at the defect"}], "formation_energy_with_fermi_level_at_valence_band_top_eV": {"+1": 1.65, "0": 1.25, "-1": 1.92}, "formation_energy_with_fermi_level_in_mid_gap_eV": 0.55, "growth_for_these_energies": {"favours_the_defect": "most", "chemical_potentials_from_elements_at_0_K_eV": {"Na": -1.67, "Cd": -0.94}, "in_equilibrium_with": ["solid CdTe from the Materials Project", "solid MgTe₂ from the Materials Project", "solid MgTe from the Materials Project", "solid Na₂Mg₂Te₃ (structure by analogy)"]}, "unpaired_electrons": {"0": 1, "-1": 0}, "capture_of_a_carrier": {"charge_before": 0, "captures": "electron", "zero_phonon_line_eV": 2.08, "relaxation_energy_eV": 0.4, "mean_phonon_energy_meV": 24, "huang_rhys_factor": 16.9, "classical_barrier_to_nonradiative_capture_eV": 1.77, "emission_peak_if_radiative_eV": 1.68, "emission_width_at_300_K_eV": 0.35}}, "bader_charges": {"method": "Bader's partition of r²SCAN+rVV10's density in our DFT code, on VASP's structures and spins, in units of e. They are usually much smaller than formal charges.", "by_the_cell's_charge": {"−1": {"guest": 0.82, "atom_that_it_replaces": 0.62, "nearest_neighbours": [{"element": "Te", "count": 4, "mean_charge": -1.58, "in_the_perfect_crystal": -1.36}]}}}, "second_code": {"method": "Our DFT code repeated the stable states in r²SCAN+rVV10 as single points on VASP's structures and spins, with its own PAW files and its own energies of the elements. It then searched each for a lower electronic state, with the spin free and the atoms held. The structures, the band edges, any change in a larger supercell and any hydrogen-like estimate are taken from the first calculation, so those aren't checked. For a localised carrier only the closed shell at its structure was repeated, since its energy is taken from that.", "levels_above_valence_band": {"(0/−1)": {"VASP_eV": 0.67, "dft_eV": 0.68, "difference_as_percent_of_the_gap": 0.1}}, "formation_energy_from_the_elements_in_mid_gap": {"VASP_eV": -0.22, "dft_eV": -0.18, "difference_as_percent": 17.0}, "search_by_charge": {"−1": "It found no state more than 0.05 eV lower."}}}, "HSE06": {"method": {"name": "HSE06 supercell at one k-point, with the atoms relaxed from where r²SCAN+rVV10 left them after a search in PBEsol, and corrected for its size, with r²SCAN+rVV10's changes of energy in a larger supercell of 96 atoms", "program": "Our DFT code, after the semilocal runs in VASP 6.6.1, with our own scripts for the search, the relaxations and the size correction", "known_error": "As it's run here, 22 levels of single acceptors were 0.12 eV from measured ones on average, or 29% of their mean depth. It gave no value for 2 more, which may be the harder ones. The tests of the method as it's run here weren't blind: the calculation, and our rules for which values count, were refined after results on those cases had been seen, though nothing was fitted to them. It usually binds a localised hole less deeply than the study in r²SCAN does."}, "values": {"host_band_gap_eV": 2.75, "stable_charges": [1, 0, -1], "further_charges_may_be_stable": true, "transition_levels": [{"charges": "+1/0", "above_valence_band_eV": 0.11, "below_conduction_band_eV": 2.65}, {"charges": "0/-1", "above_valence_band_eV": 0.31, "below_conduction_band_eV": 2.44}], "capture_of_a_carrier": {"charge_before": 0, "captures": "electron", "zero_phonon_line_eV": 2.44, "relaxation_energy_eV": 0.41, "mean_phonon_energy_meV": 23, "huang_rhys_factor": 18.1, "classical_barrier_to_nonradiative_capture_eV": 2.51, "emission_peak_if_radiative_eV": 2.03, "emission_width_at_300_K_eV": 0.35}}}, "DD-RSH-CAM": {"method": {"name": "DD-RSH-CAM supercell at one k-point, with the atoms relaxed from where r²SCAN+rVV10 left them after a search in PBEsol, and corrected for its size, with r²SCAN+rVV10's changes of energy in a larger supercell of 96 atoms", "program": "Our DFT code, after the semilocal runs in VASP 6.6.1, with our own scripts for the search, the relaxations and the size correction", "known_error": "As it's run here, 20 levels of single acceptors were 0.53 eV from measured ones on average, or 122% of their mean depth, and mostly too deep. We count that as a miss. It gave no value for 4 more, which may be the harder ones. The tests of the method as it's run here weren't blind: the calculation, and our rules for which values count, were refined after results on those cases had been seen, though nothing was fitted to them. Localised holes have come out over 1 eV too deep, which for Li in MgO is over 150% of the measured depth."}, "values": {"host_band_gap_eV": 3.36, "stable_charges": [1, 0, -1], "further_charges_may_be_stable": true, "transition_levels": [{"charges": "+1/0", "above_valence_band_eV": 0.42, "below_conduction_band_eV": 2.94}, {"charges": "0/-1", "above_valence_band_eV": 0.58, "below_conduction_band_eV": 2.77}], "capture_of_a_carrier": {"charge_before": 0, "captures": "electron", "zero_phonon_line_eV": 2.77, "relaxation_energy_eV": 0.46, "mean_phonon_energy_meV": 23, "huang_rhys_factor": 20.3, "classical_barrier_to_nonradiative_capture_eV": 2.89, "emission_peak_if_radiative_eV": 2.31, "emission_width_at_300_K_eV": 0.38}}}}, "agreement": "The functionals r²SCAN+rVV10, HSE06 and DD-RSH-CAM agree that this defect can turn negative (an acceptor level), but not on whether it can also turn positive (a donor level): in r²SCAN+rVV10 it is stable at a charge of 0 and −1; in HSE06 and DD-RSH-CAM at +1, 0 and −1. A level counts here however deep it is, and needn't dope the crystal. Further charges may be stable in each. Of the levels that can be compared, (0/−1) differs most: r²SCAN+rVV10, HSE06 and DD-RSH-CAM put it 24%, 11% and 17% of the way up their gaps, and differ by 13% of the gap. These results aren't independent: the hybrids start from r²SCAN+rVV10's structures and spins, or from each other's, and try no other charge, and r²SCAN+rVV10 takes HSE06's band edges.", "formation_energy_from_the_elements_in_mid_gap": {"about": "The guest comes from its element at 0 K, and any atom that it replaces returns to its own, so no compound limits their chemical potentials. The Fermi level is in the middle of HSE06's gap, and each method has its own lowest charge there. The elements have r²SCAN's structures and magnetic orders in each method, but for weak moments and moves worth under 0.05 eV, and any change that r²SCAN found in a larger supercell is added in each. Unless it's noted otherwise, the r²SCAN and rev-vdW-DF2 values are VASP's, shifted by our DFT code's difference from it on single points in r²SCAN. The HSE06 value comes from the same code and supercells as its levels, with no dispersion forces. The rev-vdW-DF2 value comes from single points in VASP on r²SCAN's structures and spins, at each charge within 0.5 eV of the lowest in r²SCAN. HSE06's and rev-vdW-DF2's formation energies haven't been checked against measurements.", "r²SCAN+rVV10": {"program": "VASP, shifted towards our DFT code", "charge": -1, "energy_eV": -0.18}, "HSE06": {"program": "our DFT code", "charge": -1, "energy_eV": 0.0, "by_charge_with_fermi_level_at_valence_band_top_eV": {"+1": 0.95, "0": 1.06, "−1": 1.37}}, "rev-vdW-DF2": {"program": "VASP, shifted towards our DFT code", "charge": -1, "energy_eV": -0.09}, "agreement": {"on_the_sign": "too near zero to tell", "spread_eV": 0.18}}, "explaining_quantities": {"about": "These are for the first supercell, and the charges that came out stable, except those whose energy is only an estimate. Each functional relaxes from the last one's structure, and stops once it's predicted to gain under 8 meV more (16 in r²SCAN, after its first step), so distances may be a few hundredths of an Å off its own minimum, or still the last one's. One k-point can split bonds that should be equal, by as much as 6% for a soft centre in a narrow gap, and so a splitting of that size doesn't show a real distortion. A guest's move off its site may be false too. Orbitals are Kohn–Sham ones at the supercell's one k-point, which misses the band edges, and count from that functional's own valence-band top with no correction for the cell's charge, so they aren't transition levels. The nearest atoms needn't all be bonded.", "host_band_edges_on_r²SCAN+rVV10's_structure_with_the_mean_potentials_aligned": {"r²SCAN+rVV10": {"valence_band_top_eV": 0.0, "conduction_band_bottom_eV": 2.4}, "HSE06": {"valence_band_top_eV": -0.29, "conduction_band_bottom_eV": 2.46}}, "host_static_permittivity_in_r²SCAN_principal_values": [7.9, 7.9, 7.9], "r²SCAN+rVV10": {"moments_and_shares": "within VASP's atomic spheres", "nearest_atoms_of_the_replaced_atom_Å": {"Te": [2.83, 2.83, 2.83, 2.83]}, "by_charge": {"0": {"nearest_atoms_Å": {"Te": [2.92, 2.92, 2.92, 3.27]}, "guest_off_its_site_Å": 0.03, "largest_move_of_a_host_atom_Å": 0.42, "percent_of_the_trapped_carrier_on_the_guest": 1}, "-1": {"no_atom_moved_in_this_functional": true, "nearest_atoms_Å": {"Te": [2.94, 2.96, 2.96, 2.97]}, "guest_off_its_site_Å": 0.04, "largest_move_of_a_host_atom_Å": 0.15, "the_cell's_moment_μB": 0, "highest_filled_orbital": {"eV": 0.01, "percent_on_the_guest": 1}, "lowest_empty_orbital": {"eV": 3.29, "percent_on_the_guest": 0}}}}, "HSE06": {"moments_and_shares": "Hirshfeld's and Voronoi's, in our DFT code", "nearest_atoms_of_the_replaced_atom_Å": {"Te": [2.83, 2.83, 2.83, 2.83]}, "by_charge": {"+1": {"nearest_atoms_Å": {"Te": [2.84, 2.84, 3.06, 3.09]}, "guest_off_its_site_Å": 0.76, "largest_move_of_a_host_atom_Å": 1.0, "the_cell's_moment_μB": 0, "highest_filled_orbital": {"eV": 0.0, "percent_on_the_guest": 7}, "lowest_empty_orbital": {"eV": 2.21, "percent_on_the_guest": 1}}, "0": {"nearest_atoms_Å": {"Te": [2.94, 2.94, 2.94, 3.29]}, "guest_off_its_site_Å": 0.01, "largest_move_of_a_host_atom_Å": 0.47, "the_cell's_moment_μB": 1, "moment_on_the_guest_μB": 0.03, "highest_filled_orbital": {"eV": -0.13, "percent_on_the_guest": 5}, "lowest_empty_orbital": {"eV": 0.39, "percent_on_the_guest": 6}}, "-1": {"no_atom_moved_in_this_functional": true, "nearest_atoms_Å": {"Te": [2.94, 2.96, 2.96, 2.97]}, "guest_off_its_site_Å": 0.04, "largest_move_of_a_host_atom_Å": 0.15, "the_cell's_moment_μB": 0, "highest_filled_orbital": {"eV": -0.02, "percent_on_the_guest": 5}, "lowest_empty_orbital": {"eV": 3.75, "percent_on_the_guest": 0}}}}, "DD-RSH-CAM": {"moments_and_shares": "Hirshfeld's and Voronoi's, in our DFT code", "nearest_atoms_of_the_replaced_atom_Å": {"Te": [2.84, 2.84, 2.84, 2.84]}, "by_charge": {"+1": {"nearest_atoms_Å": {"Te": [2.83, 2.83, 3.05, 3.09]}, "guest_off_its_site_Å": 0.75, "largest_move_of_a_host_atom_Å": 1.0, "the_cell's_moment_μB": 0, "highest_filled_orbital": {"eV": 0.01, "percent_on_the_guest": 7}, "lowest_empty_orbital": {"eV": 2.72, "percent_on_the_guest": 1}}, "0": {"nearest_atoms_Å": {"Te": [2.93, 2.93, 2.93, 3.31]}, "guest_off_its_site_Å": 0.01, "largest_move_of_a_host_atom_Å": 0.47, "the_cell's_moment_μB": 1, "moment_on_the_guest_μB": 0.03, "highest_filled_orbital": {"eV": -0.13, "percent_on_the_guest": 5}, "lowest_empty_orbital": {"eV": 0.93, "percent_on_the_guest": 6}}, "-1": {"nearest_atoms_Å": {"Te": [2.95, 2.95, 2.95, 2.95]}, "guest_off_its_site_Å": 0.03, "largest_move_of_a_host_atom_Å": 0.13, "the_cell's_moment_μB": 0, "highest_filled_orbital": {"eV": -0.03, "percent_on_the_guest": 5}, "lowest_empty_orbital": {"eV": 4.38, "percent_on_the_guest": 0}}}}}, "structure": {"host": {"relaxed_in": "r²SCAN+rVV10", "relaxed_by": "our DFT code", "cell": {"a": 6.458}, "sites": [["Mg", "3c", 0, 0.5, 0.5], ["Cd", "1a", 0, 0, 0], ["Te", "4e", 0.2529, 0.2529, 0.2529]], "starting_structure": "an ordered model of a disordered alloy, made by putting other elements into a structure from the Materials Project or the Crystallography Open Database and relaxing it with the learned potential PET-OMat"}, "defect_in_r²SCAN+rVV10": {"supercell_vectors_Å": [[6.458, -6.458, 6.458], [6.458, -6.458, -6.458], [6.458, 12.917, 0.0]], "the_16_nearest_atoms_from_the_guest_by_charge_Å": {"0": [["Te", 1.74, 1.67, 1.65], ["Te", -1.66, 1.66, -1.74], ["Te", -1.67, -1.74, 1.65], ["Te", 1.87, -1.89, -1.91], ["Mg", -3.21, -0.08, 3.2], ["Mg", 0.08, 3.21, 3.2], ["Mg", -3.22, 3.2, -0.09], ["Mg", -0.03, -3.24, 3.24], ["Mg", 3.25, 0.04, 3.24], ["Mg", -0.03, 3.25, -3.26], ["Mg", -3.26, 0.03, -3.25], ["Mg", 3.26, 3.26, 0.02], ["Mg", -3.26, -3.27, 0.03], ["Mg", 3.33, -3.32, 0.05], ["Mg", 3.32, 0.08, -3.35], ["Mg", -0.1, -3.32, -3.35]], "-1": [["Te", 1.7, 1.7, 1.7], ["Te", -1.7, 1.69, -1.74], ["Te", 1.68, -1.72, -1.73], ["Te", -1.72, -1.73, 1.69], ["Mg", 0.02, 3.22, 3.22], ["Mg", 3.24, 0.02, 3.21], ["Mg", -3.25, 3.2, -0.07], ["Mg", -3.26, -0.05, 3.21], ["Mg", 3.23, 3.23, 0.03], ["Mg", 3.22, -3.24, -0.07], ["Mg", -0.04, -3.26, 3.21], ["Mg", 3.21, -0.06, -3.27], ["Mg", -0.04, 3.21, -3.28], ["Mg", -3.23, 0.02, -3.27], ["Mg", 0.01, -3.25, -3.27], ["Mg", -3.25, -3.27, 0.03]]}}}, "notes": {"on all the methods": ["Charges from +3 to −1 were calculated, in a supercell of 48 atoms whose images lie 11.2 Å apart. There, at one mean-value k-point, away from Γ, VASP relaxed 53 defect structures with PBEsol, and then, with r²SCAN+rVV10, the best at each charge that the defect held. A relaxation stops, often at its first step in the second functional, once it is predicted to gain under 4 meV more in the first or 8 meV in the second (16 after its first step), and that gain is counted. One that runs out of steps may have up to 50 meV left. The size correction (after Kumagai and Oba) uses a static permittivity of 7.9. Of the structures in PBEsol, 28 began from random distortions, at charges of +1, 0 and −1, and one of these came to no usable end. Where PBEsol left other forms near the best there, the lowest few were relaxed in r²SCAN+rVV10 too. Last, eight in PBEsol began from the best structure of a nearby charge. That stage found no clearly lower state that is counted.", "Only the nearest neighbours are listed, so longer bonds may be left out.", "Every value leaves out spin–orbit coupling, which in r²SCAN+rVV10 narrows the host's gap by 0.26 eV (11%).", "The host was relaxed with its symmetry kept. On a coarser k-mesh that both codes took, VASP's gap with the supercell's PAW files differs from our DFT code's in HSE06 by −0.081 eV (−3.0%), and in DD-RSH-CAM by −0.085 eV (−2.5%). The conduction-band bottom is set by our DFT code's gap, so depths below it from VASP's cells would change by as much against VASP's own.", "DD-RSH-CAM's share of exact exchange comes from the electronic permittivity in r²SCAN, and wasn't made self-consistent. Fitted to the screening in the random-phase approximation on r²SCAN's bands, its inverse range is 1.11 Å⁻¹.", "The search can still miss a lower structure. In 91 settled defects of a random sample, twelve further random starting structures at each charge that they held lowered the least energy at some Fermi level by over 0.1 eV in 11, in r²SCAN's first supercell. The median of those falls was 0.4 eV (17% of the gap), and the largest 1.9 eV. Counting unstable charges too, 27 of 424 states fell by over 0.1 eV. This record's values include no such further random structures.", "To scale any error here, 0.1 eV is 3.6% of this crystal's gap in HSE06. The tests and other runs of ours that the methods' notes cite mostly used earlier builds of the programs."], "on r²SCAN+rVV10": ["Aligned by the mean electrostatic potential, HSE06's valence-band top lies 0.29 eV below r²SCAN+rVV10's, and its conduction-band bottom 0.06 eV above r²SCAN+rVV10's, whose gap is 2.40 eV with the supercell's settings. Unless it is said below, a deep level stays put while those edges move, so its depth changes by that edge's shift.", "With r²SCAN+rVV10, VASP also relaxed the states that are stable or nearly so in a larger supercell, of 96 atoms whose images lie 15.8 Å apart, and corrected them likewise. That changed their energies by −0.03 eV at 0 with the hole trapped and 0.00 eV at −1. One more state was run in that cell, but at a charge of 0 in a form that isn't r²SCAN+rVV10's stable one, a carrier that was held in the first cell didn't stay localised there by our test, which can be too strict, so its energy is less sure. The results include those changes, while the structures and the relaxation that follows a capture are the first cell's. Any other charge takes the change of the nearest one that was repeated without a trapped carrier. Counting from the valence-band top, the first cell alone gave (0/−1) at 0.64 eV.", "At the level (0/−1) the hole is localised on a single Te (one with 3 Mg and 1 Na neighbours). Its energy is taken from the orbital that it empties, in the distorted cell with that orbital filled, since r²SCAN would spread it out, and moves with the valence-band top from r²SCAN to HSE06. It isn't known whether the defect can turn positive, since no starting structure put a second hole into the first one's distortion.", "At a charge of −1, it has 4 Te at 2.96 Å, where Cd had 4 Te at 2.83 Å. At a charge of 0 the defect has the localised hole. 66% of its orbital is on one Te, with 6% on another Te nearby. The first Te's 3 bonds to Mg, of 2.73 Å, lengthen by 0.10 Å, and its bond to Na, of 2.96 Å, lengthens by 0.31 Å. The Te moves 0.29 Å relative to those neighbours.", "At a charge of +1 it or the atoms near it can rearrange, but the best such structure that was found misses being stable by 0.40 eV where it comes nearest: it has 4 Te at 2.83 to 3.09 Å, where Cd had 4 Te at 2.83 Å, and lies 0.8 Å off the site, and 2 Te atoms have moved 0.9 to 1.0 Å off their sites, and two Te have formed a bond of 2.82 Å.", "These energies put the crystal 1 meV per atom above its competing phases of other formulas, which is within the functional's error, so it is taken as level with them, which narrows the chemical potentials' range or fixes them.", "At a charge of 0 the defect can capture an electron from the conduction-band bottom, which frees 2.08 eV. The atoms then move, by 4.3 amu^½ Å in mass-weighted distance, and give 0.40 eV to phonons, so the emission peaks at 1.68 eV. Of that relaxation, 0.09 eV is the correction for the cell's size, mostly for the ions' polarisation beyond it. The motion and its forces are only those within the cell. By the forces that set off that motion, the phonons' mean energy is 24 meV, and so the Huang–Rhys factor is 17. That makes the band 0.23 eV wide at half its height in the cold, and 0.35 eV at 300 K. The two states' parabolas cross 1.8 eV up, which is the classical barrier to capture without light. Any error in HSE06's gap passes into these energies. Stiff modes rule the phonons' mean energy, so the Huang–Rhys factor is a lower bound. In our tests of an earlier version of this method in GaN, emission peaks were 0.15 to 0.9 eV too low, or 4 to 26% of its gap.", "With the Fermi level less than 0.83 eV below the conduction-band bottom its energy is below zero, so it would form until it had pushed the Fermi level back.", "HSE06 often makes so wide a gap too narrow, by a few tenths of an eV or, in the widest, by over 2 eV, so levels may lie further from one edge or both than is given, and one just inside the true gap may be missed. The edges' error also passes into the formation energies of charged states, and of those with a shallow or localised carrier.", "The chemical potentials rest on energies at 0 K in r²SCAN+rVV10, by our DFT code, of the elements, the host and any competing phases, each relaxed within its symmetry and searched for lower magnetic states in small cells. Those phases were picked from lists of known and predicted crystals by earlier calculations and learned potentials' estimates, so one may have been missed. Unmeasured cells that seem to be only the host with a little of the guest weren't counted.", "The potentials depend on a compound of which our lists have no measured structure. If it isn't really so stable, the defect would usually cost less."], "on HSE06": ["Our DFT code then relaxed the perfect cell and six of the defect's structures in HSE06, on the same lattice but without dispersion forces. The perfect cell's atoms hardly moved. The valence-band top and the gap of 2.75 eV are HSE06's by our DFT code for the crystal's own cell, whose atoms were relaxed likewise, but on a k-mesh and with its symmetry kept. That hardly changed the gap.", "At each structure's end our DFT code searched for a lower electronic state, with the net spin free. The atoms were held in that search, so it can miss a state that is lower only once they have moved. For the states that count it found none more than 0.03 eV lower.", "With r²SCAN+rVV10, VASP also relaxed the states that are stable or nearly so in a larger supercell, of 96 atoms whose images lie 15.8 Å apart, and corrected them likewise. That changed their energies by −0.03 eV at 0 and 0.00 eV at −1. One more state was run in that cell, but at a charge of 0 in a form that isn't r²SCAN+rVV10's stable one, a carrier that was held in the first cell didn't stay localised there by our test, which can be too strict, so its energy is less sure. HSE06 wasn't run in that cell, and its energies at those charges are given the same changes. Any other charge takes the change of the nearest one that was repeated without a trapped carrier. Where its own hole is spread and not trapped, that state takes the change of the one without it.", "As the Fermi level rises through the gap, the defect's charge goes from +1 to 0, then −1. (+1/0) lies 0.11 eV above the valence-band top and 2.65 eV below the conduction-band bottom. (0/−1) lies 0.31 eV above the valence-band top and 2.44 eV below the conduction-band bottom.", "Counting from the valence-band top, the study from r²SCAN+rVV10's energies, in the same gap, has (0/−1) at 0.67 eV. That study's energy at a charge of 0 isn't plain r²SCAN's, whose self-interaction tends to spread a carrier. The trapped hole's energy is taken from its orbital, as calculated in the same structure without that carrier.", "At a charge of −1, it has 4 Te at 2.96 Å, where Cd had 4 Te at 2.83 Å. At a charge of 0, with one unpaired electron and 58% of the atoms' spin on one Te, it has 4 Te at 2.94 to 3.29 Å, where Cd had 4 Te at 2.83 Å. At a charge of +1, it has 4 Te at 2.84 to 3.09 Å, where Cd had 4 Te at 2.83 Å, and lies 0.8 Å off the site, and 2 Te atoms have moved 1.0 Å off their sites, and two Te have formed a bond of 2.77 Å.", "The defect's own relaxation in HSE06 gained 0.02 eV at +3, 0.10 eV at +2, 0.01 eV at +1, 0.01 eV at 0 and 0.00 eV at −1. With self-interaction taken out, the study in r²SCAN traps a hole 0.67 eV from the valence-band top, at a charge of 0. Methods can differ by half an eV or more on such a carrier, even on one structure.", "At a charge of 0 the defect can capture an electron from the conduction-band bottom, which frees 2.44 eV. The atoms then move, by 4.8 amu^½ Å in mass-weighted distance, and give 0.41 eV to phonons, so the emission peaks at 2.03 eV. Of that relaxation, 0.09 eV is the correction for the cell's size, mostly for the ions' polarisation beyond it. The motion and its forces are only those within the cell. By the forces that set off that motion, the phonons' mean energy is 23 meV, and so the Huang–Rhys factor is 18. That makes the band 0.23 eV wide at half its height in the cold, and 0.35 eV at 300 K. The two states' parabolas cross 2.5 eV up, which is the classical barrier to capture without light. Any error in HSE06's gap passes into these energies. Stiff modes rule the phonons' mean energy, so the Huang–Rhys factor is a lower bound. This hybrid's light, as it's calculated here, wasn't checked against measurement. In r²SCAN+rVV10 a carrier at a charge of 0 didn't stay localised in the larger supercell. The hybrid wasn't run there, so the first cell's small size may be what holds its own, and this capture's numbers are less sure.", "No starting structure put a second hole into the first one's distortion, so a state with two may lie lower than any here, which would deepen its level or add one.", "The charge 0 is stable by only 0.10 eV, which is within this method's error, so it may not be stable at all. The level (+1/0) lies so near the valence-band top that the charge +1 may not be stable. HSE06 often makes so wide a gap too narrow, by a few tenths of an eV or, in the widest, by over 2 eV, so levels may lie further from one edge or both than is given, and one just inside the true gap may be missed.", "The search can miss holes that are trapped on separate anions, and the hybrid was given a further start for them only where its notes say so, on one choice of atoms. So a state with several holes may lie lower than any here, by some tenths of an eV or more, which would move or add levels on the valence band's side.", "This Na has no valence electron left to give once the defect's charge is −1, so at +1 the further holes are on the host's atoms."], "on DD-RSH-CAM": ["Our DFT code then relaxed the perfect cell and six of the defect's structures in DD-RSH-CAM, on the same lattice but without dispersion forces. The perfect cell's atoms moved by up to 0.01 Å, which gained 0.00 eV, and the defect's structures were given the same moves beforehand. The valence-band top and the gap of 3.36 eV are DD-RSH-CAM's by our DFT code for the crystal's own cell, whose atoms were relaxed likewise, but on a k-mesh and with its symmetry kept. That narrowed the gap by 0.01 eV. DD-RSH-CAM's share of exact exchange falls from 100% at short range to 18% at long range, which is the inverse of the crystal's electronic permittivity, and is half way between at 0.4 Å.", "At each structure's end our DFT code searched for a lower electronic state, with the net spin free. The atoms were held in that search, so it can miss a state that is lower only once they have moved. For the states that count it found none more than 0.03 eV lower.", "With r²SCAN+rVV10, VASP also relaxed the states that are stable or nearly so in a larger supercell, of 96 atoms whose images lie 15.8 Å apart, and corrected them likewise. That changed their energies by −0.03 eV at 0 and 0.00 eV at −1. One more state was run in that cell, but at a charge of 0 in a form that isn't r²SCAN+rVV10's stable one, a carrier that was held in the first cell didn't stay localised there by our test, which can be too strict, so its energy is less sure. DD-RSH-CAM wasn't run in that cell, and its energies at those charges are given the same changes. Any other charge takes the change of the nearest one that was repeated without a trapped carrier. Where its own hole is spread and not trapped, that state takes the change of the one without it.", "As the Fermi level rises through the gap, the defect's charge goes from +1 to 0, then −1. (+1/0) lies 0.42 eV above the valence-band top and 2.94 eV below the conduction-band bottom. (0/−1) lies 0.58 eV above the valence-band top and 2.77 eV below the conduction-band bottom.", "Counting from the valence-band top, the study from r²SCAN+rVV10's energies, in HSE06's gap of 2.8 eV, has (0/−1) at 0.67 eV. That puts (0/−1) 2.08 eV below HSE06's conduction-band bottom. That study's energy at a charge of 0 isn't plain r²SCAN's, whose self-interaction tends to spread a carrier. The trapped hole's energy is taken from its orbital, as calculated in the same structure without that carrier.", "At a charge of −1, it has 4 Te at 2.95 Å, where Cd had 4 Te at 2.84 Å. At a charge of 0, with one unpaired electron and 63% of the atoms' spin on one Te, it has 4 Te at 2.93 to 3.31 Å, where Cd had 4 Te at 2.84 Å. At a charge of +1, it has 4 Te at 2.83 to 3.09 Å, where Cd had 4 Te at 2.84 Å, and lies 0.7 Å off the site, and 2 Te atoms have moved 1.0 Å off their sites, and two Te have formed a bond of 2.78 Å.", "The defect's own relaxation in DD-RSH-CAM gained 0.03 eV at +3, 0.14 eV at +2, 0.02 eV at +1, 0.01 eV at 0 and 0.01 eV at −1. With self-interaction taken out, the study in r²SCAN traps a hole 0.67 eV from the valence-band top, at a charge of 0. Methods can differ by half an eV or more on such a carrier, even on one structure.", "At a charge of 0 the defect can capture an electron from the conduction-band bottom, which frees 2.77 eV. The atoms then move, by 5.0 amu^½ Å in mass-weighted distance, and give 0.46 eV to phonons, so the emission peaks at 2.31 eV. Of that relaxation, 0.10 eV is the correction for the cell's size, mostly for the ions' polarisation beyond it. The motion and its forces are only those within the cell. By the forces that set off that motion, the phonons' mean energy is 23 meV, and so the Huang–Rhys factor is 20. That makes the band 0.24 eV wide at half its height in the cold, and 0.38 eV at 300 K. The two states' parabolas cross 2.9 eV up, which is the classical barrier to capture without light. Any error in DD-RSH-CAM's gap passes into these energies. Stiff modes rule the phonons' mean energy, so the Huang–Rhys factor is a lower bound. This hybrid's light, as it's calculated here, wasn't checked against measurement. In r²SCAN+rVV10 a carrier at a charge of 0 didn't stay localised in the larger supercell. The hybrid wasn't run there, so the first cell's small size may be what holds its own, and this capture's numbers are less sure.", "No starting structure put a second hole into the first one's distortion, so a state with two may lie lower than any here, which would deepen its level or add one.", "The charge 0 is stable by only 0.08 eV, which is within this method's error, so it may not be stable at all.", "The search can miss holes that are trapped on separate anions, and the hybrid was given a further start for them only where its notes say so, on one choice of atoms. So a state with several holes may lie lower than any here, by some tenths of an eV or more, which would move or add levels on the valence band's side.", "This Na has no valence electron left to give once the defect's charge is −1, so at +1 the further holes are on the host's atoms."]}, "run_times": ["HSE06 single point, with a search for lower states, in our DFT code, 2 runs (48 atoms): 73 to 327 s each on 8 vCPUs (AMD EPYC, Intel Xeon).", "HSE06 relaxation, with a search for lower states, in our DFT code, 7 runs (48 atoms): 208 to 3,371 s each on 8 vCPUs (AMD EPYC, Intel Xeon).", "HSE06 band edges of the host in our DFT code (8 atoms): 6 s on 16 vCPUs (AMD EPYC).", "HSE06 relaxation of the host's own cell in our DFT code (8 atoms): 12 s on 8 vCPUs (Intel Xeon).", "HSE06 band edges of the host in our DFT code (8 atoms): 13 s on 8 vCPUs (Intel Xeon).", "DD-RSH-CAM single point, with a search for lower states, in our DFT code, 2 runs (48 atoms): 154 to 437 s each on 8 vCPUs (Intel Xeon).", "DD-RSH-CAM relaxation, with a search for lower states, in our DFT code, 7 runs (48 atoms): 378 to 3,075 s each on 8 vCPUs (Intel Xeon).", "DD-RSH-CAM band edges of the host in our DFT code (8 atoms): 9 s on 16 vCPUs (AMD EPYC).", "DD-RSH-CAM relaxation of the host's own cell in our DFT code (8 atoms): 51 s on 8 vCPUs (Intel Xeon).", "DD-RSH-CAM band edges of the host in our DFT code (8 atoms): 52 s on 8 vCPUs (Intel Xeon).", "HSE06 single point of a reference in our DFT code, 2 runs (1 to 2 atoms): 14 to 17 s each on 8 vCPUs (AMD EPYC).", "r²SCAN+rVV10 single point, with a search for lower states, in our DFT code, 3 runs (48 atoms): 47 to 169 s each on 8 vCPUs (AMD EPYC, Intel Xeon).", "r²SCAN+rVV10 single point of a reference in our DFT code, 2 runs (1 to 2 atoms): 3 to 4 s each on 8 vCPUs (AMD EPYC)."]}